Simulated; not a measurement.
{"formula": "Li5Nb6O18", "space_group": "P1", "property": "spontaneous polarisation and its reversal", "method": {"name": "r²SCAN, with a search for a non-polar structure from which the Berry phase could be followed, at 0 K", "program": "The DFT code, with our own scripts for that search", "known_error": "The error of these figures isn't known, since our tests against measurement counted no such run."}, "notes": ["Of six far references that were found, DFT was given only the two that a learned potential, PET-OMat, chose after relaxing each itself. No value here is the potential's.", "References were sought only in the crystal's primitive cell. An antipolar order that needs a larger cell wasn't tried, and could lie far lower, even below the crystal.", "The search can miss a real ferroelectric, as in our tests it did NaNO₂, which reverses by turning its groups.", "The remaining notes are on the crystal's structure and ground state.", "Where the moments lie on non-metals, the gap in r²SCAN can be far narrower than a hybrid functional's.", "r²SCAN can choose the wrong magnetic order, or give one to a crystal that really has none."], "caution": "Some of these results are doubtful; see the notes after them.", "values": {"spontaneous_polarisation_μC_per_cm2": null, "switching_barrier_upper_bound_meV_per_atom": null, "polar_well_depth_upper_bound_meV_per_atom": null, "ideal_switching_field_upper_bound_MV_per_cm": null}, "structure": {"cell": {"a": 7.54, "b": 8.903, "c": 11.066, "alpha": 105.77, "beta": 95.29, "gamma": 113.27}, "sites": [["Li", "1a", 0, 0, 0], ["Li", "1a", -0.0083, 0.9805, 0.5012], ["Li", "1a", 0.165, 0.3285, 0.8285], ["Li", "1a", 0.3346, 0.6608, 0.6684], ["Li", "1a", 0.3255, 0.6504, 0.1701], ["Li", "1a", 0.4936, 0.9862, 0.5029], ["Li", "1a", 0.5011, 0.9951, 0.0052], ["Li", "1a", 0.6607, 0.3214, 0.3256], ["Li", "1a", 0.8295, 0.6548, 0.6589], ["Li", "1a", 0.8264, 0.6566, 0.1745], ["Nb", "1a", 0.1073, 0.6465, 0.3871], ["Nb", "1a", 0.1172, 0.6694, 0.8808], ["Nb", "1a", 0.2725, 0.9775, 0.2134], ["Nb", "1a", 0.2851, 0.0013, 0.7208], ["Nb", "1a", 0.4215, 0.3141, 0.528], ["Nb", "1a", 0.4375, 0.3218, 0.0513], ["Nb", "1a", 0.6152, 0.6614, 0.8925], ["Nb", "1a", 0.6078, 0.6534, 0.3817], ["Nb", "1a", 0.7789, 0.9886, 0.7149], ["Nb", "1a", 0.7795, -0.0082, 0.226], ["Nb", "1a", 0.9311, 0.3354, 0.0312], ["Nb", "1a", 0.9383, 0.3232, 0.553], ["O", "1a", 0.005, 0.9058, 0.6738], ["O", "1a", -0.0008, 0.9056, 0.179], ["O", "1a", 0.0049, 0.5292, 0.1779], ["O", "1a", 0.0122, 0.5407, 0.6838], ["O", "1a", 0.2506, 0.4137, 0.5589], ["O", "1a", 0.2454, 0.4043, 0.0537], ["O", "1a", 0.2527, 0.7811, 0.5543], ["O", "1a", 0.2642, 0.7878, 0.0569], ["O", "1a", 0.2937, 0.8602, 0.3245], ["O", "1a", 0.2953, 0.1088, 0.0737], ["O", "1a", 0.2996, 0.1166, 0.5773], ["O", "1a", 0.3019, 0.8648, 0.8262], ["O", "1a", 0.3331, 0.2047, 0.8491], ["O", "1a", 0.3404, 0.5788, 0.8463], ["O", "1a", 0.3368, 0.5845, 0.3411], ["O", "1a", 0.3493, 0.2004, 0.3455], ["O", "1a", 0.5741, 0.0544, 0.7081], ["O", "1a", 0.5866, 0.0747, 0.2206], ["O", "1a", 0.5922, 0.4524, 0.2211], ["O", "1a", 0.6005, 0.4795, 0.7142], ["O", "1a", 0.6263, 0.5233, 0.4875], ["O", "1a", 0.6311, 0.5334, 0.9962], ["O", "1a", 0.6349, 0.771, 0.7397], ["O", "1a", 0.6278, 0.7747, 0.2382], ["O", "1a", 0.6594, 0.2348, 0.0099], ["O", "1a", 0.6651, 0.2415, 0.5184], ["O", "1a", 0.683, 0.8809, 0.0169], ["O", "1a", 0.6826, 0.8685, 0.5123], ["O", "1a", 0.9167, 0.7358, 0.38], ["O", "1a", 0.9242, 0.7488, 0.8915], ["O", "1a", 0.9231, 0.1165, 0.3948], ["O", "1a", 0.9237, 0.1208, 0.8855], ["O", "1a", 0.9444, 0.1736, 0.1359], ["O", "1a", 0.9493, 0.4394, 0.4108], ["O", "1a", 0.9632, 0.1934, 0.6586], ["O", "1a", 0.9752, 0.4499, 0.905]], "relaxed_in": "r²SCAN", "starting_structure": "a calculated one from the Materials Project"}, "ground_state": {"method": "r²SCAN", "program": "dft", "energy_above_hull_meV_per_atom": 54, "magnetic_order": "ferromagnetic", "kind_of_order_is_decided_in_this_method": false}, "notes_on_the_results": {"notes": ["This run failed a check, so its figures are only in these notes, as calculated, and aren't given as values. The non-polar structure that was found is so distant that, without a firm path to it, it says little of the polar well.", "No polarisation or barrier is given. The reference is a non-polar structure halfway to the reversed crystal, but its moments aren't the crystal's. Each atom is taken straight to a nearby place of its kind in the reversed copy, so routes on which a group turns far, and most on which layers slide, aren't tried.", "Relaxed with its symmetry held, the reference has space group P-1, and came out 67.2 meV per atom above the crystal.", "With its own axes and origin, it has a = 7.626 Å, b = 9.117 Å, c = 10.701 Å, alpha = 105.92°, beta = 92.02° and gamma = 114.5°, with Li at 2i (0.0413, 0.6463, 0.4434), Li at 2i (0.0976, 0.673, 0.9004), Li at 2i (0.2532, 0.9866, 0.752), Li at 2i (0.385, 0.3018, 0.6297), Li at 2i (0.4323, 0.3252, 0.0547), Nb at 1a (0, 0, 0), Nb at 1b (0, 0, 0.5), Nb at 1d (0.5, 0, 0), Nb at 1f (0.5, 0, 0.5), Nb at 2i (0.1818, 0.3389, 0.8395), Nb at 2i (0.1951, 0.3397, 0.3259), Nb at 2i (0.312, 0.6748, 0.1675), Nb at 2i (0.3545, 0.6593, 0.6673), O at 2i (0.0019, 0.1358, 0.1841), O at 2i (0.0767, 0.206, 0.4427), O at 2i (0.116, 0.7399, 0.1839), O at 2i (0.147, 0.1488, 0.6806), O at 2i (0.1568, 0.2153, 0.9619), O at 2i (0.1599, 0.4623, 0.2167), O at 2i (0.1686, 0.4724, 0.7108), O at 2i (0.196, 0.5269, 0.4811), O at 2i (0.2114, 0.543, 0.9782), O at 2i (0.2421, 0.9881, 0.4567), O at 2i (0.2465, 0.989, 0.0439), O at 2i (0.3405, 0.7987, 0.8428), O at 2i (0.3759, 0.2569, 0.2289), O at 2i (0.3772, 0.8529, 0.6138), O at 2i (0.4447, 0.7946, 0.3501), O at 2i (0.4573, 0.4197, 0.85), O at 2i (0.4873, 0.4726, 0.389) and O at 2i (0.4967, 0.1479, 0.894).", "Another reference, in space group P-1, lies 105 meV per atom above the crystal. It gives no polarisation, since its moments aren't the crystal's.", "The search found only far references, which take a large shear, or a shift of over 1.2 Å for some atom or 0.56 Å as a root mean square. A real crystal may well not switch by so long a route.", "The remaining notes are on the crystal's structure and ground state.", "The magnetic order is undecided, since the lowest states are too close to rank with confidence."]}, "run_times": {"this_property": ["The learned potential PET-OMat, screening of polarisation-switching paths (58 atoms, 6 paths): 1.9 min on 4 vCPUs (Intel Xeon).", "r²SCAN relaxation, 6 runs (58 atoms, spin-polarised): from 16 s (18 k-points, 2 steps) to 4.8 min (18 k-points, 17 steps) on 16 vCPUs, summing to 13 min.", "r²SCAN single point, 2 runs (58 atoms, 60 k-points, spin-polarised): 1.8 to 2.0 min each on 16 vCPUs (Intel Xeon).", "r²SCAN single point with band energies, 5 runs (58 atoms, 60 k-points, spin-polarised): from 37 s (bands at 22 k-points) to 3.4 min (bands at 155 k-points) on 16 vCPUs, summing to 10 min.", "Together these used 7.4 vCPU-hours."]}}